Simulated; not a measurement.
{"formula": "PbBiVO5", "space_group": "C2/m", "property": "orbital make-up of the electronic states", "method": {"name": "r²SCAN, with Löwdin's projections of the states", "program": "our DFT code", "known_error": "In our tests on 61 crystals, our DFT code and VASP agreed within 0.05 eV on a centre and 1 point on a share nine times in ten, but another choice of orbitals often changes a share by 10 to 60% of itself, and typically moves a centre by 0.1 eV, or by 0.3 for an early metal's d and 0.7 for a metal's p."}, "notes": ["Our DFT code projects the states on free atoms' orbitals, made orthogonal by Löwdin's method, and our own script averages over energy, so counts and shares are approximate.", "A shell's centre is the mean energy of the middle 80% of its filled states, over all its element's atoms, and its marks are the means around their 10% and 90% points. Its count includes its share of the bonds, so a formally empty shell has one too.", "What a shell has below the lowest energy that is counted, as in the 2s bands of N, O and F, is left out, so its count can be short.", "Energies are from the valence-band top, and states are counted down to −12 eV, or −17 for Pb 6s and Bi 6s. A shell may have gaps between its marks, so its centre is a mean and needn't be a level. Weight in a distant band can pull a mark far out, and the centre too.", "The shares of the highest filled and the lowest empty state are means over any states that are degenerate with them. Those within 0.3 eV can differ, since a flatter band nearby can outweigh that state.", "The rest of the states lies in shells that aren't named, such as most elements' outer s, or in no orbital, as between the atoms. Most metals' empty p shells aren't projected on, so their neighbours' counts and shares take in part of that weight.", "These states are calculated without spin–orbit coupling, which would split Bi 6p and Pb 6p.", "The remaining notes are on the crystal's structure and ground state.", "A real form can lie above another if it is made at high pressure or temperature. DFT can also misrank two forms, as r²SCAN puts rutile above anatase, and hcp Co above bcc.", "With spin–orbit coupling a gap in r²SCAN is usually too narrow, so it needn't be nearer the real one than the gap without."], "caution": "The crystal's structure or ground state is in some doubt; see the notes after the results.", "values": {"filled_shells": {"Pb 6s": {"electrons_per_atom": 1.9, "centre_eV": -5.26, "lower_mark_eV": -7.0, "upper_mark_eV": -0.5}, "Pb 6p": {"electrons_per_atom": 0.8, "centre_eV": -3.18, "lower_mark_eV": -4.6, "upper_mark_eV": -1.2}, "Bi 6s": {"electrons_per_atom": 1.7, "centre_eV": -8.3, "lower_mark_eV": -10.0, "upper_mark_eV": -1.3}, "Bi 6p": {"electrons_per_atom": 1.3, "centre_eV": -3.73, "lower_mark_eV": -4.9, "upper_mark_eV": -1.4}, "V 3d": {"electrons_per_atom": 3.0, "centre_eV": -3.41, "lower_mark_eV": -4.8, "upper_mark_eV": -2.0}, "O 2p": {"electrons_per_atom": 4.9, "centre_eV": -2.5, "lower_mark_eV": -4.7, "upper_mark_eV": -0.9}}, "shares_within_0.3_eV_of_the_valence_band_top_percent": {"O 2p": 74, "Pb 6s": 17, "Bi 6s": 2, "Pb 6p": 2, "V 3d": 2, "Bi 6p": 1, "the rest": 2}, "shares_within_0.3_eV_of_the_conduction_band_bottom_percent": {"V 3d": 60, "Bi 6p": 17, "O 2p": 14, "Pb 6p": 5, "the rest": 5}, "shares_of_the_highest_filled_state_percent": {"O 2p": 78, "Pb 6s": 13, "Bi 6s": 4, "Pb 6p": 1, "Bi 6p": 1, "V 3d": 1, "the rest": 1}, "shares_of_the_lowest_empty_state_percent": {"V 3d": 60, "Bi 6p": 23, "O 2p": 10, "Pb 6p": 2, "the rest": 5}}, "structure": {"cell": {"a": 13.316, "b": 5.561, "c": 7.119, "beta": 112.45}, "sites": [["Pb", "4i", 0.1586, 0, 0.1203], ["Bi", "4i", 0.4877, 0, 0.7473], ["V", "4i", 0.1638, 0, 0.6534], ["O", "4g", 0, 0.2645, 0], ["O", "4i", 0.092, 0, 0.3977], ["O", "4i", 0.3003, 0, 0.7069], ["O", "8j", 0.1367, 0.2484, 0.7708]], "relaxed_in": "r²SCAN", "starting_structure": "a calculated one from the Materials Project"}, "ground_state": {"method": "r²SCAN", "program": "our DFT code", "energy_above_hull_meV_per_atom": 9, "magnetic_order": "none"}, "notes_on_the_results": {"notes": ["The remaining notes are on the crystal's structure and ground state.", "The crystal lies 9 meV per atom above another structure of this formula, one from the Materials Project in space group P-1.", "Without spin–orbit coupling, a wide gap in r²SCAN of an oxide of Bi is typically within about 10% of the measured edge of absorption."]}, "run_times": {"this_property": ["Our DFT code, r²SCAN single point with density of states (16 atoms, 100 k-points, 1,089-point k-mesh for the density of states): 41 s on 16 vCPUs (AMD EPYC)."]}}